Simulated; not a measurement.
{"formula": "InGa3N4", "space_group": "P-43m", "property": "relaxed structure and formation energy", "method": {"name": "r²SCAN", "program": "dft", "known_error": "On compounds other than oxides and halides in our tests, it missed measured formation enthalpies by 0.06 eV per atom and volumes by 1.6% on average. Its competing phases and elements may have used any of our builds. Put on one zero, their energies agreed within 0.13 meV per atom in nine of ten, but about one magnetic run in fifty ended in another state."}, "notes": ["A learned potential took the relaxation's first steps, and DFT finished it. No distortion of lower symmetry was looked for, except any that an order of spins or orbitals brings, so the crystal may be unstable against one.", "The hull is built from a list of measured and predicted phases of these elements, in the same method. Most of those were relaxed by a learned potential and then loosely by DFT, which in a few left the potential's cell as it was.", "The formation energy is relative to tetragonal In, α-Ga and N₂ molecules.", "The gap in r²SCAN is typically 20 to 30% too narrow, by our tests."], "structure": {"cell": {"a": 4.623}, "sites": [["In", "1a", 0, 0, 0], ["Ga", "3c", 0, 0.5, 0.5], ["N", "4e", 0.2645, 0.2645, 0.2645]], "relaxed_in": "r²SCAN", "before_relaxation": {"source": "a calculated one from the Alexandria database", "space_group": "P-43m", "cell": {"a": 4.672}, "sites": [["In", "1a", 0, 0, 0], ["Ga", "3c", 0, 0.5, 0.5], ["N", "4e", 0.2644, 0.2644, 0.2644]]}}, "values": {"formation_energy_eV_per_atom": -0.46, "energy_above_hull_meV_per_atom": 55, "cohesive_energy_eV_per_atom": 4.22, "band_gap_eV": 1.37, "gap_is_direct": true, "least_direct_gap_eV": 1.37, "density_g_per_cm3": 6.39, "volume_Å3_per_atom": 12.35, "magnetic_order": "none", "dimensions_of_bonding": 3, "is_polar": false, "nearest_neighbours_Å": {"Ga–N": 1.97, "In–N": 2.12}, "neighbours": {"In": "4 N at 2.12 Å [InN₄ tetrahedron]", "Ga": "4 N at 1.97 Å [GaN₄ tetrahedron, angles 103 to 113°]", "N": "3 Ga at 1.97 Å and 1 In at 2.12 Å"}, "shortest_distances_of_other_pairs_Å": {"In–Ga": 3.27, "Ga–Ga": 3.27}, "lowest_mixture_of_other_formulas": [{"formula": "GaN", "space_group": "P6_3mc", "share_of_atoms": 0.75, "formation_energy_eV_per_atom": -0.653, "structure_is_from": "the Materials Project"}, {"formula": "InN", "space_group": "P6_3mc", "share_of_atoms": 0.25, "formation_energy_eV_per_atom": -0.1, "structure_is_from": "the Materials Project"}], "energy_above_that_mixture_meV_per_atom": 55}, "measured": ["Measured on In0.25Ga0.75N (alloy, wurtzite, P63mc): band gap 2.71 eV (film, spectroscopic ellipsometry).", "Measured on InGa3N4 (alloy, P63mc): band gap 2.55 eV (film, 105 nm, 295 K, optical transmission)."], "notes_on_the_results": {"notes": ["Through its 4 N, In shares corners with 12 Ga. Through its 4 N, Ga shares corners with 4 In and 8 Ga (Ga–N–Ga 112°).", "Another structure of this formula, one from the Materials Project in space group P3m1, lies 9 meV per atom above the crystal.", "No moments survive from a start with parallel spins.", "The band gap is direct, at Γ."]}, "run_times": {"relaxation_and_ground_state": ["The learned potential PET-MAD, first guess at the structure, which DFT may not use (8 atoms): 11 s on 4 vCPUs (Intel Xeon).", "r²SCAN single point, 2 runs (8 atoms): 3 s (5×5×5 k-mesh, spin-polarised) and 4 s (500 k-points) on 4 vCPUs.", "r²SCAN relaxation (8 atoms, 5×5×5 k-mesh, 3 steps): 8 s on 4 vCPUs (Intel Xeon Platinum 8259CL).", "r²SCAN single point with band energies, 2 runs (8 atoms, 5×5×5 k-mesh): 3 s (bands at 2 k-points) and 4 s (bands at 36 k-points) on 4 vCPUs.", "Together these used 2.2 vCPU-minutes."]}}